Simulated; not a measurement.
{"formula": "KAg2MoBr8", "space_group": "P-1", "property": "Bader charges", "method": {"name": "r²SCAN+U+rVV10 (U = 2.7 eV on Mo), with Bader's analysis of the density", "program": "our DFT code", "known_error": "In our tests on over 100 crystals, our DFT code's and VASP's mean charges of an element differed by 0.01 e in the median, and by about 0.3 e at most, in perchlorates, where our DFT code's match a calculation with all the electrons."}, "notes": ["Sites are numbered by element in the order of the structure's list, and are given only where an element's atoms differ by 0.05 e or more.", "A Bader charge is not an oxidation state: in a salt it's usually smaller, and in an alloy it also counts how the atoms share the space.", "Our own script averages the atoms' charges, and gives any maximum of the density on a bond between two like atoms of a non-metal or metalloid to those atoms.", "Electrons between the atoms, as in an electride, count as an atom's unless the density has a maximum there.", "The remaining notes are on the crystal's structure and ground state.", "r²SCAN+U+rVV10 can choose the wrong magnetic order, or give one to a crystal that really has none."], "caution": "The crystal's structure or ground state is in some doubt; see the notes after the results.", "structure": {"cell": {"a": 6.859, "b": 6.213, "c": 8.192, "alpha": 78.77, "beta": 85.12, "gamma": 83.43}, "sites": [["K", "1a", 0, 0, 0], ["Ag", "2i", 0.4604, 0.4984, 0.7519], ["Mo", "1g", 0, 0.5, 0.5], ["Br", "2i", 0.0512, 0.5795, 0.792], ["Br", "2i", 0.1707, 0.8387, 0.3589], ["Br", "2i", 0.3448, 0.2681, 0.5235], ["Br", "2i", 0.5002, 0.7865, 0.945]], "relaxed_in": "r²SCAN+U+rVV10 (U = 2.7 eV on Mo)", "starting_structure": "a calculated one from the Alexandria database"}, "values": {"mean_charges_e": {"K": 0.87, "Ag": 0.61, "Mo": 1.57, "Br": -0.46}, "charges_of_unlike_sites_e": {"Br1": -0.55, "Br2": -0.53, "Br3": -0.42, "Br4": -0.33}, "mean_basin_volumes_Å3": {"K": 22.3, "Ag": 19.9, "Mo": 14.6, "Br": 32.8}}, "ground_state": {"method": "r²SCAN+U+rVV10", "program": "our DFT code", "energy_above_hull_meV_per_atom": 68, "magnetic_order": "ferromagnetic", "kind_of_order_is_decided_in_this_method": false}, "notes_on_the_results": {"notes": ["The remaining notes are on the crystal's structure and ground state.", "The crystal's relaxation moved far from the starting structure.", "The magnetic order is undecided, since the lowest states are too close to rank with confidence.", "The crystal comes out as a metal with its U, which suits insulators: a U favours moments, and an order of charges or orbitals that would open a gap can be missed."]}, "run_times": {"this_property": ["Our DFT code, r²SCAN+U+rVV10 single point with Bader charges (12 atoms, 320 k-points, spin-polarised): 2.0 min on 16 vCPUs (Intel Xeon)."]}}